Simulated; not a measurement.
{"formula": "Yb2CdGe2", "space_group": "P4/mbm", "property": "electric field gradients and quadrupole couplings", "method": {"name": "r²SCAN", "program": "dft", "known_error": "In our tests on 74 crystals, 83 quadrupole couplings of various elements lay typically 10% from the measured ones, and within 25% four times in five, though small ones can be far off."}, "notes": ["The gradients are for atoms at rest. Vzz is the tensor's principal value of largest size. A coupling is the size of eQVzz/h, for the isotope's tabulated quadrupole moment Q (Stone, IAEA, INDC(NDS)-0833, 2021).", "Spin–orbit coupling is left out, which can move the gradients at and beside Yb. In our tests it moved some heavy elements' by next to nothing, and Bi's in Bi₂Se₃ by over half.", "The remaining notes are on the crystal's structure and ground state.", "r²SCAN binds trivalent Yb too weakly, by about 0.6 eV for each Yb atom beyond its usual error, and divalent YbCl₂ by 0.4, in our tests against measurement. It also puts Yb's filled 4f levels too high, which narrows the gap of a compound of divalent Yb or closes it."], "caution": "Some of these results are doubtful; see the notes after them.", "values": {"sites": {"Yb": {"Vzz_1e21_V_per_m2": null}, "Cd": {"Vzz_1e21_V_per_m2": -0.16, "asymmetry": 0.0}, "Ge": {"Vzz_1e21_V_per_m2": -12.2, "asymmetry": 0.04, "Vzz_axis": "along c", "isotope": "73Ge", "quadrupole_coupling_size_MHz": 58.0, "highest_NQR_line_MHz": 9.66}}}, "structure": {"cell": {"a": 7.271, "c": 4.251}, "sites": [["Yb", "4g", 0.175, 0.675, 0], ["Cd", "2b", 0, 0, 0.5], ["Ge", "4h", 0.3782, 0.8782, 0.5]], "relaxed_in": "r²SCAN", "starting_structure": "a calculated one from the Materials Project"}, "ground_state": {"method": "r²SCAN", "program": "dft", "energy_above_hull_meV_per_atom": 20, "magnetic_order": "none"}, "notes_on_the_results": {"notes": ["In 10²¹ V/m², Vzz comes out as −8.02 (asymmetry 0.73) at Yb. That isn't given as a value, since the f shell may be partly filled, and this calculation can't be relied on for which of its orbitals are filled.", "By Löwdin's projections, Ge's p orbital along the axis of Vzz holds 1.17 electrons, and the two across it 0.96 each on average. These counts move charge from anions to cations, so they compare only between sites with like neighbours, and to about 0.03 electron. In our tests such counts followed large changes of a gradient, but not always those of about 10%.", "At Cd, a coarser mesh of k-points may change the gradient by up to a quarter, or by 0.04 × 10²¹ V/m² where it is small.", "The remaining notes are on the crystal's structure and ground state.", "Spin–orbit coupling takes the ground state's density of states at the Fermi level from 0.83 to 2.27 per eV per atom. So large a change may come from a sharp peak, and is then unreliable."]}, "run_times": {"this_property": ["r²SCAN single point with electric field gradients, 2 runs (10 atoms): 17 s (882 k-points) and 30 s (1,664 k-points) on 16 vCPUs (AMD EPYC).", "r²SCAN single point (10 atoms, 384 k-points): 48 s on 4 vCPUs (AMD EPYC).", "Together these used 16 vCPU-minutes."]}}